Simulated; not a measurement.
{"formula": "La4Ni3FeO12", "space_group": "P-1", "property": "magnetic ground state among collinear orders", "method": {"name": "r²SCAN+U (U = 2.4 eV on Ni and 2.5 eV on Fe)", "program": "dft", "known_error": "On oxides and halides with a U in our tests, it told rightly whether a magnet has a net moment or is an antiferromagnet in 158 of 184, missed measured ordered moments by 0.3 μB on average, and gave an order to 10 of 11 that really have none. Its competing phases and elements may have used any of our builds. Put on one zero, their energies agreed within 0.13 meV per atom in nine of ten, but about one magnetic run in fifty ended in another state."}, "notes": ["The moments are spins alone, and a site's is that within a sphere whose radius is about 0.4 of its atom's shortest bond.", "A label such as Ni1 counts that element's sites, in the structure's order.", "The polarisation is averaged over about 0.1 eV."], "caution": "Some of these results are doubtful; see the notes after them.", "values": {"magnetic_order": "ferromagnetic", "kind_of_order_is_decided_in_this_method": true, "net_moment_μB_per_formula_unit": 8.0, "magnetisation_T": 0.4, "site_moments_μB": {"Ni1": 1.18, "Ni2": 1.4, "Ni3": 1.34, "Fe": 3.65, "O1": -0.05, "O2": 0.04, "O3": -0.05, "O4": -0.05, "O5": 0.04, "O6": 0.04}, "spin_polarisation_at_fermi_level_percent": 100, "whole_band_gap_of_the_insulating_spin_eV": 2.62, "list_of_orders": [{"order": "parallel spins", "energy_meV_per_magnetic_atom": 0}, {"order": "spins opposed in none of the Ni1–Ni3 pairs at 3.87 Å, none of the Fe–Ni2 pairs at 3.87 Å, half of the Ni1–Ni2 pairs at 3.87 Å and none of the Ni1–Ni1 pairs at 5.43 Å", "energy_meV_per_magnetic_atom": 30}, {"order": "spins opposed in half of the Ni1–Ni3 pairs at 3.87 Å, half of the Fe–Ni2 pairs at 3.87 Å, none of the Ni1–Ni2 pairs at 3.87 Å and none of the Ni1–Ni1 pairs at 5.43 Å", "energy_meV_per_magnetic_atom": 52}]}, "structure": {"cell": {"a": 5.428, "b": 5.506, "c": 7.743, "alpha": 90, "beta": 88.83, "gamma": 90}, "sites": [["La", "2i", 0.002, 0.4994, 0.2453], ["La", "2i", 0.4982, 1, 0.7546], ["Ni", "1a", 0, 0, 0], ["Ni", "1b", 0, 0, 0.5], ["Ni", "1e", 0.5, 0.5, 0], ["Fe", "1h", 0.5, 0.5, 0.5], ["O", "2i", 0.0005, 0.9423, 0.7527], ["O", "2i", 0.2223, 0.717, 0.4733], ["O", "2i", 0.2211, 0.2767, 0.9717], ["O", "2i", 0.2776, 0.7795, 0.0277], ["O", "2i", 0.282, 0.223, 0.5278], ["O", "2i", 0.4988, 0.554, 0.7493]], "relaxed_in": "r²SCAN+U (U = 2.4 eV on Ni and 2.5 eV on Fe)", "starting_structure": "a calculated one from the Materials Project"}, "ground_state": {"method": "r²SCAN+U", "program": "dft", "energy_above_hull_meV_per_atom": 2}, "notes_on_the_results": {"notes": ["By their coarse meshes of k-points, the list's energies can be several meV off.", "The pairs that O bridges at over 140° are Fe–O–Ni at 3.87 Å (161 to 163°); and Ni–O–Ni at 3.87 Å (161 to 162°).", "This is the lowest state found from 36 collinear starts. The list's distances and energies, per Ni or Fe atom, are from rougher runs with fewer k-points, on the structure relaxed from parallel spins. With the two compared states relaxed and with the full k-points, the best other state lies 22 meV per Ni or Fe atom higher. The list leaves out further states, from +59 up.", "The best other state, which lay at +30 meV per Ni or Fe atom in the rougher runs, has relaxed into a structure that differs from the ground state's by a strain of up to 1.1% and shifts of up to 0.37 Å. A start with parallel spins that is relaxed from there reaches no clearly lower form.", "The electrons with a U may settle in several states, and this is the lowest that a search found in this cell.", "It is a half-metal, with its gap in the minority spin.", "The crystal comes out as a metal with its U, which suits insulators: a U favours moments, and an order of charges or orbitals that would open a gap can be missed."]}}